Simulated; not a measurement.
{"formula": "RuSb2", "space_group": "Pnnm", "property": "sound and Debye temperature", "units": {"Debye temperature": "K", "longitudinal speed of sound": "km/s", "transverse speed of sound": "km/s"}, "notes": ["The starting structure is a measured one from the Crystallography Open Database, with 6 atoms in the primitive cell.", "A method without structure_from relaxed the crystal itself. Its time sums all of its runs on this crystal, with any search of magnetic orders. A method with structure_from starts from that ground state, whose runs its time leaves out, and so does one with relaxed_again_from, which then relaxes the crystal by its own method. Runs on elements and free atoms, which many crystals share, are mostly left out too. Machines differ, so like runs' times can differ severalfold. K-points are counted before symmetry."], "calculated": {"the local density approximation": [{"method": "LDA, from the elastic constants", "program": "our DFT code", "structure_from": "LDA", "calculation": "Christoffel's equation for sound", "values": {"longitudinal speed of sound": 5.25, "transverse speed of sound": 3.08, "Debye temperature": 367}, "vCPU_hours": 1.8, "longest_run": "Our DFT code, LDA relaxation in a fixed cell for the elastic constants (6 atoms, 2,520 k-points, 5 steps): 2.0 min on 16 vCPUs (Intel Xeon)"}], "GGAs": [{"method": "AM05, from the elastic constants", "program": "VASP 6.6.1", "structure_from": "AM05", "calculation": "Christoffel's equation for sound", "values": {"longitudinal speed of sound": 5.18, "transverse speed of sound": 3.05, "Debye temperature": 361}}, {"method": "BLYP, from the elastic constants", "program": "our DFT code", "structure_from": "BLYP", "calculation": "Christoffel's equation for sound", "values": {"longitudinal speed of sound": 4.72, "transverse speed of sound": 2.86, "Debye temperature": 326}, "vCPU_hours": 1.1, "longest_run": "Our DFT code, BLYP relaxation in a fixed cell for the elastic constants (6 atoms, 2,200 k-points, 5 steps): 57 s on 16 vCPUs (AMD EPYC)"}, {"method": "PBE, from the elastic constants", "program": "our DFT code", "structure_from": "PBE", "calculation": "Christoffel's equation for sound", "values": {"longitudinal speed of sound": 5.01, "transverse speed of sound": 2.98, "Debye temperature": 347}, "vCPU_hours": 2.1, "longest_run": "Our DFT code, PBE relaxation in a fixed cell for the elastic constants (6 atoms, 2,310 k-points, 4 steps): 97 s on 16 vCPUs (Intel Xeon)"}, {"method": "PBEsol, from the elastic constants", "program": "our DFT code", "structure_from": "PBEsol", "calculation": "Christoffel's equation for sound", "values": {"longitudinal speed of sound": 5.18, "transverse speed of sound": 3.05, "Debye temperature": 360}, "vCPU_hours": 1.5, "longest_run": "Our DFT code, PBEsol relaxation in a fixed cell for the elastic constants (6 atoms, 2,520 k-points, 4 steps): 78 s on 16 vCPUs (AMD EPYC)"}, {"method": "revPBE, from the elastic constants", "program": "our DFT code", "structure_from": "revPBE", "calculation": "Christoffel's equation for sound", "values": {"longitudinal speed of sound": 4.95, "transverse speed of sound": 2.96, "Debye temperature": 343}, "vCPU_hours": 1.8, "longest_run": "Our DFT code, revPBE relaxation in a fixed cell for the elastic constants (6 atoms, 2,310 k-points, 5 steps): 95 s on 16 vCPUs (Intel Xeon)"}, {"method": "RPBE, from the elastic constants", "program": "our DFT code", "structure_from": "RPBE", "calculation": "Christoffel's equation for sound", "values": {"longitudinal speed of sound": 4.92, "transverse speed of sound": 2.95, "Debye temperature": 341}, "vCPU_hours": 1.2, "longest_run": "Our DFT code, RPBE relaxation in a fixed cell for the elastic constants (6 atoms, 2,310 k-points, 5 steps): 71 s on 16 vCPUs (Intel Xeon)"}], "GGAs with dispersion forces": [{"method": "BEEF-vdW, from the elastic constants", "program": "VASP 6.6.1", "structure_from": "BEEF-vdW", "calculation": "Christoffel's equation for sound", "values": {"longitudinal speed of sound": 4.88, "transverse speed of sound": 2.93, "Debye temperature": 339}}, {"method": "optB86b-vdW, from the elastic constants", "program": "VASP 6.6.1", "structure_from": "optB86b-vdW", "calculation": "Christoffel's equation for sound", "values": {"longitudinal speed of sound": 5.09, "transverse speed of sound": 3.01, "Debye temperature": 353}}, {"method": "optB88-vdW, from the elastic constants", "program": "VASP 6.6.1", "structure_from": "optB88-vdW", "calculation": "Christoffel's equation for sound", "values": {"longitudinal speed of sound": 4.99, "transverse speed of sound": 2.97, "Debye temperature": 346}}, {"method": "PBE+D3, from the elastic constants", "program": "our DFT code", "structure_from": "PBE+D3", "calculation": "Christoffel's equation for sound", "values": {"longitudinal speed of sound": 5.15, "transverse speed of sound": 3.04, "Debye temperature": 358}, "vCPU_hours": 1.4, "longest_run": "Our DFT code, PBE+D3 relaxation in a fixed cell for the elastic constants (6 atoms, 2,520 k-points, 5 steps): 85 s on 16 vCPUs (Intel Xeon)"}, {"method": "rev-vdW-DF2, from the elastic constants", "program": "VASP 6.6.1", "structure_from": "rev-vdW-DF2", "calculation": "Christoffel's equation for sound", "values": {"longitudinal speed of sound": 5.06, "transverse speed of sound": 3.01, "Debye temperature": 352}}, {"method": "revPBE+D3, from the elastic constants", "program": "our DFT code", "structure_from": "revPBE+D3", "calculation": "Christoffel's equation for sound", "values": {"longitudinal speed of sound": 5.2, "transverse speed of sound": 3.06, "Debye temperature": 363}, "vCPU_hours": 1.9, "longest_run": "Our DFT code, revPBE+D3 relaxation in a fixed cell for the elastic constants (6 atoms, 2,520 k-points, 5 steps): 1.9 min on 16 vCPUs (Intel Xeon)"}, {"method": "rVV10, from the elastic constants", "program": "VASP 6.6.1", "structure_from": "rVV10", "calculation": "Christoffel's equation for sound", "values": {"longitudinal speed of sound": 4.9, "transverse speed of sound": 2.93, "Debye temperature": 337}}, {"method": "vdW-DF-cx, from the elastic constants", "program": "VASP 6.6.1", "structure_from": "vdW-DF-cx", "calculation": "Christoffel's equation for sound", "values": {"longitudinal speed of sound": 5.15, "transverse speed of sound": 3.04, "Debye temperature": 358}}, {"method": "vdW-DF2, from the elastic constants", "program": "VASP 6.6.1", "structure_from": "vdW-DF2", "calculation": "Christoffel's equation for sound", "values": {"longitudinal speed of sound": 4.56, "transverse speed of sound": 2.77, "Debye temperature": 312}}, {"method": "vdW-DF3-opt2, from the elastic constants", "program": "VASP 6.6.1", "structure_from": "vdW-DF3-opt2", "calculation": "Christoffel's equation for sound", "values": {"longitudinal speed of sound": 5.07, "transverse speed of sound": 3.01, "Debye temperature": 353}}], "meta-GGAs": [{"method": "LAK, from the elastic constants", "program": "VASP 6.6.1", "structure_from": "LAK", "calculation": "Christoffel's equation for sound", "values": {"longitudinal speed of sound": 4.96, "transverse speed of sound": 3.03, "Debye temperature": 349}}, {"method": "MS2, from the elastic constants", "program": "VASP 6.6.1", "structure_from": "MS2", "calculation": "Christoffel's equation for sound", "values": {"longitudinal speed of sound": 5.25, "transverse speed of sound": 3.13, "Debye temperature": 368}}, {"method": "OFR2, from the elastic constants", "program": "VASP 6.6.1", "structure_from": "OFR2", "calculation": "Christoffel's equation for sound", "values": {"longitudinal speed of sound": 5.24, "transverse speed of sound": 3.1, "Debye temperature": 366}}, {"method": "r²SCAN+D3, from the elastic constants", "program": "our DFT code", "structure_from": "r²SCAN+D3", "calculation": "Christoffel's equation for sound", "values": {"longitudinal speed of sound": 5.3, "transverse speed of sound": 3.18, "Debye temperature": 375}, "vCPU_hours": 3.4, "longest_run": "Our DFT code, r²SCAN+D3 relaxation in a fixed cell for the elastic constants (6 atoms, 2,520 k-points, 4 steps): 3.6 min on 16 vCPUs (Intel Xeon)"}, {"method": "r²SCAN+D4, from the elastic constants", "program": "our DFT code", "structure_from": "r²SCAN+D4", "calculation": "Christoffel's equation for sound", "values": {"longitudinal speed of sound": 5.28, "transverse speed of sound": 3.17, "Debye temperature": 373}, "vCPU_hours": 3.3, "longest_run": "Our DFT code, r²SCAN+D4 relaxation in a fixed cell for the elastic constants (6 atoms, 2,520 k-points, 5 steps): 3.3 min on 16 vCPUs (Intel Xeon)"}, {"method": "r²SCAN+rVV10, from the elastic constants", "program": "our DFT code", "structure_from": "r²SCAN+rVV10", "calculation": "Christoffel's equation for sound", "values": {"longitudinal speed of sound": 5.29, "transverse speed of sound": 3.17, "Debye temperature": 373}, "vCPU_hours": 3.6, "longest_run": "Our DFT code, r²SCAN+rVV10 relaxation in a fixed cell for the elastic constants (6 atoms, 2,520 k-points, 4 steps): 3.9 min on 16 vCPUs (Intel Xeon)"}, {"method": "r²SCAN, from the elastic constants", "program": "our DFT code", "structure_from": "r²SCAN", "calculation": "Christoffel's equation for sound", "values": {"longitudinal speed of sound": 5.24, "transverse speed of sound": 3.15, "Debye temperature": 370}, "vCPU_hours": 3.0, "longest_run": "Our DFT code, r²SCAN relaxation in a fixed cell for the elastic constants (6 atoms, 2,520 k-points, 5 steps): 2.5 min on 16 vCPUs (Intel Xeon)"}, {"method": "r²SCAN, from the elastic constants", "program": "VASP 6.6.1", "structure_from": "r²SCAN", "calculation": "Christoffel's equation for sound", "values": {"longitudinal speed of sound": 5.26, "transverse speed of sound": 3.16, "Debye temperature": 370}}, {"method": "SCAN, from the elastic constants", "program": "VASP 6.6.1", "structure_from": "SCAN", "calculation": "Christoffel's equation for sound", "values": {"longitudinal speed of sound": 5.22, "transverse speed of sound": 3.1, "Debye temperature": 364}}], "hybrid functionals": [{"method": "B3LYP, from the polycrystal's moduli", "program": "our DFT code", "structure_from": "B3LYP", "calculation": "small strains in a hybrid", "caution": "Some of these results are doubtful; see the notes after them.", "values": {"Debye temperature": 365}, "vCPU_hours": 4.8, "longest_run": "Our DFT code, B3LYP relaxation in a fixed cell for the elastic constants (6 atoms, 72 k-points, 5 steps): 3.5 min on 16 vCPUs (Intel Xeon)", "notes_on_the_results": {"notes": ["Our DFT code strained the relaxed crystal in B3LYP. Its stresses aren't corrected for its coarse k-mesh, since r²SCAN's gap is so narrow that a strain may close it."]}}, {"method": "HSE06+D3, from the polycrystal's moduli", "program": "our DFT code", "structure_from": "HSE06+D3", "calculation": "small strains in HSE06", "notes": ["Our DFT code strained the relaxed crystal in HSE06+D3. Its stresses aren't corrected for its coarse k-mesh, since r²SCAN may not hold this insulator's state."], "values": {"Debye temperature": 400}, "vCPU_hours": 6.3, "longest_run": "Our DFT code, HSE06+D3 relaxation in a fixed cell for the elastic constants (6 atoms, 72 k-points, 5 steps): 7.7 min on 16 vCPUs (AMD EPYC)"}, {"method": "HSE06, from the polycrystal's moduli", "program": "our DFT code", "structure_from": "HSE06", "calculation": "small strains in HSE06", "notes": ["Our DFT code strained the relaxed crystal in HSE06. Its stresses aren't corrected for its coarse k-mesh, since r²SCAN may not hold this insulator's state."], "values": {"Debye temperature": 386}, "vCPU_hours": 6.2, "longest_run": "Our DFT code, HSE06 relaxation in a fixed cell for the elastic constants (6 atoms, 72 k-points, 5 steps): 5.3 min on 16 vCPUs (Intel Xeon)"}, {"method": "HSEsol, from the polycrystal's moduli", "program": "our DFT code", "structure_from": "HSEsol", "calculation": "small strains in a hybrid", "caution": "Some of these results are doubtful; see the notes after them.", "values": {"Debye temperature": 395}, "vCPU_hours": 6.3, "longest_run": "Our DFT code, HSEsol relaxation in a fixed cell for the elastic constants (6 atoms, 72 k-points, 5 steps): 5.4 min on 16 vCPUs (Intel Xeon)", "notes_on_the_results": {"notes": ["Our DFT code strained the relaxed crystal in HSEsol. Its stresses aren't corrected for its coarse k-mesh, since r²SCAN's gap is so narrow that a strain may close it."]}}, {"method": "PBE0, from the polycrystal's moduli", "program": "our DFT code", "structure_from": "PBE0", "calculation": "small strains in a hybrid", "caution": "Some of these results are doubtful; see the notes after them.", "values": {"Debye temperature": 389}, "vCPU_hours": 7.0, "longest_run": "Our DFT code, PBE0 relaxation in a fixed cell for the elastic constants (6 atoms, 72 k-points, 5 steps): 9.5 min on 16 vCPUs (Intel Xeon)", "notes_on_the_results": {"notes": ["Our DFT code strained the relaxed crystal in PBE0. Its stresses aren't corrected for its coarse k-mesh, since r²SCAN's gap is so narrow that a strain may close it."]}}, {"method": "r²SCAN0, from the polycrystal's moduli", "program": "our DFT code", "structure_from": "r²SCAN0", "calculation": "small strains in a hybrid", "caution": "Some of these results are doubtful; see the notes after them.", "values": {"Debye temperature": 401}, "vCPU_hours": 7.2, "longest_run": "Our DFT code, r²SCAN0 relaxation in a fixed cell for the elastic constants (6 atoms, 72 k-points, 6 steps): 6.0 min on 16 vCPUs (Intel Xeon)", "notes_on_the_results": {"notes": ["Our DFT code strained the relaxed crystal in r²SCAN0. Its stresses aren't corrected for its coarse k-mesh, since r²SCAN's gap is so narrow that a strain may close it."]}}, {"method": "r²SCANh, from the polycrystal's moduli", "program": "our DFT code", "structure_from": "r²SCANh", "calculation": "small strains in a hybrid", "caution": "Some of these results are doubtful; see the notes after them.", "values": {"Debye temperature": 386}, "vCPU_hours": 7.6, "longest_run": "Our DFT code, r²SCANh relaxation in a fixed cell for the elastic constants (6 atoms, 72 k-points, 5 steps): 6.1 min on 16 vCPUs (Intel Xeon)", "notes_on_the_results": {"notes": ["Our DFT code strained the relaxed crystal in r²SCANh. Its stresses aren't corrected for its coarse k-mesh, since r²SCAN's gap is so narrow that a strain may close it."]}}]}}